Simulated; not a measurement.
{"step": "CH3OH* → CH3O* + H*", "face": "MnP-type RhSi(011)", "about": "Part of a network of reactions for the thermal atomic layer deposition of RhSi on itself. The slab was cut from the crystal at rev-vdW-DF2's lattice (a = 5.570, b = 3.107, c = 6.393 Å), and is 7.0 Å thick, with its lowest 50% of atoms held and Si outermost. In rev-vdW-DF2 it had the lowest surface energy of 38 endings of 9 low-index faces that aren't polar, each in its smallest cell, at chemical potentials midway between those of the film's equilibria with its two neighbouring solids. In rev-vdW-DF2's tests of this slab with Cl, CO and an adatom, a finer k-mesh than the energies' moved an energy of adsorption by up to 0.02 eV (1.2%), and more held layers by 0.05 eV (3.8%), where the percentages are of those energies' mean size. The film is taken to be this form of the crystal, though it may grow in another, or be amorphous.", "method": "Plane-wave PAW DFT in our DFT code. rev-vdW-DF2 made the structures and vibrations, from starts that learned potentials proposed, and r²SCAN+rVV10, optB88-vdW and RPBE are single points on those structures. optB88-vdW is close kin to rev-vdW-DF2, so their agreement shows little, and RPBE has no dispersion, so it binds large fragments too weakly. A star marks what is adsorbed. Each fragment is alone in its cell on a clean face, where a film that grows is crowded and rough. Energies are electronic, with no zero-point energy unless they say so. The slab is Rh48Si48, with its lowest 48 atoms held, in a cell of 1.58 nm² by 25 Å, with a dipole correction. Its k-mesh is 2×2 shifted for structures and 2×2 shifted for energies, which are extrapolated from a Gaussian smearing of 0.2 eV. Each energy had a search for lower electronic states. rev-vdW-DF2's also tested for a magnet, and the other methods have spin only where it found one. Wavenumbers are with the slab held still, so by the reduced mass the stretch of a bond to one of its atoms is too low, by up to about half where that atom is much the lighter. Reactants and products are each at their lowest found, and apart, from runs that aren't among those timed here. Free molecules and solids were relaxed in rev-vdW-DF2 too, in cells and meshes of their own, and each method has one cutoff for them and the slab. Atoms count as bonded within 1.22 times the sum of their covalent radii plus 0.1 Å, and hollows of different stacking aren't told apart.", "search": "The learned potential PET-MAD began 18 scans and 40 guesses with the bonds half made, and refined the lowest, which it also tried at 24 other places. Another learned potential climbed from 32 copies of the lowest tops. DFT tried 4 of the lowest paths, and a lower one may exist. Moves between sites and conformers are taken to be faster than the step. One calculator jumped between all these structures, which is the likely cause of any warning on its trajectory's energy.", "known_errors": ["Against 15 barriers of small molecules on Ru, Rh, Ir and NiAl, derived from measurements (three are those of functionals that match molecular beams, one of them RPBE), the mean absolute error was 0.41 eV (46% of the mean size) in rev-vdW-DF2, 0.50 (55%) in r²SCAN+rVV10, 0.35 (39%) in optB88-vdW and 0.16 (18%) in RPBE. On average rev-vdW-DF2 put the 7 from the gas 0.56 eV (77%) too low, the 5 splittings on the surface 0.29 eV (31%) too low and the 3 recombinations 0.28 eV (22%) too high. In rev-vdW-DF2, 29 differences between them of over 0.2 eV (0.87 on average) were 58% off, and 86% had the right sign. So rev-vdW-DF2 missed our pass mark (0.2 eV and 25%, with differences under 50% off and 85% right in sign). RPBE met it. Trends between faces are barely tested. No measured case had a halogen, a precursor or a large ligand, or was on Mo or a silicide.", "A random 162 steps were searched again on PET-MAD alone, about three times as hard and from another seed. In rev-vdW-DF2 its top was over 0.1 eV lower (about 14% of a typical barrier) in 24, and that much higher in 11. Only 10 of the lower ones were converged saddles that lead to the products, and those were at most 0.5 eV lower.", "As a test of the program alone, VASP made r²SCAN+rVV10 single points on the same structures for 1099 steps of smaller fragments without spin. Its barriers differed from our DFT code's by a mean 0.004 eV (0.6% of their mean size), and by at most 0.03."], "outcome": "The top is a saddle that was converged on DFT's forces, with a negative curvature along its mode. DFT relaxations from its two sides gave the structures before and after it. Those could stop at 0.05 eV/Å, so either may be a shelf and no true minimum.", "top_above_the_reactants_eV": {"rev-vdW-DF2": 0.27, "r²SCAN+rVV10": 0.3, "optB88-vdW": 0.29, "RPBE": 0.35, "range": "0.08 eV, 26% of their mean size (0.03 eV without RPBE)"}, "top_above_the_free_molecule_eV": {"rev-vdW-DF2": -0.63, "r²SCAN+rVV10": -0.74, "optB88-vdW": -0.61, "RPBE": 0.03, "range": "0.77 eV, 153% of their mean size (0.13 eV without RPBE)", "signs": "too near zero to tell"}, "reaction_energy_eV": {"rev-vdW-DF2": -0.74, "r²SCAN+rVV10": -0.81, "optB88-vdW": -0.86, "RPBE": -0.81, "range": "0.12 eV, 15% of their mean size (0.12 eV without RPBE)", "signs": "agree"}, "rates": {"about": "By transition-state theory, at kT/h over the highest in free energy of the top and the two sides, with no tunnelling, diffusion or count of equivalent paths. Where two fragments meet, a constant is per site, and is to be multiplied by both coverages. The adsorbate's atoms vibrate harmonically on a rigid slab, with imaginary modes and those under 50 cm⁻¹ raised to that, which understates the entropy of what is loosely bound.", "°C": [200, 300, 400], "forward": {"rev-vdW-DF2_zero_point_change_to_the_top_eV": -0.17, "rev-vdW-DF2_prefactor_over_the_top_at_300_°C_per_s": "2.3e+12", "log10_rate_constant_per_s": {"rev-vdW-DF2": [11.3, 11.5, 11.7], "r²SCAN+rVV10": [11.0, 11.2, 11.4], "optB88-vdW": [11.0, 11.3, 11.5], "RPBE": [10.4, 10.8, 11.0], "range": [0.9, 0.7, 0.7], "range_without_RPBE": [0.3, 0.3, 0.3]}}, "backward": {"rev-vdW-DF2_zero_point_change_to_the_top_eV": -0.06, "rev-vdW-DF2_prefactor_over_the_top_at_300_°C_per_s": "2.5e+12", "log10_rate_constant_per_s": {"rev-vdW-DF2": [2.3, 4.1, 5.3], "r²SCAN+rVV10": [1.3, 3.2, 4.6], "optB88-vdW": [0.7, 2.8, 4.3], "RPBE": [0.6, 2.7, 4.2], "range": [1.7, 1.4, 1.1], "range_without_RPBE": [1.6, 1.3, 1.0]}}, "from_the_gas": {"about": "Of an ideal gas that is trapped at every collision, and then either leaves or takes this step, on 15 sites a nm².", "collisions_per_site_and_s_at_10_Pa": [14000.0, 13000.0, 12000.0], "log10_chance_per_collision": {"rev-vdW-DF2": [0.0, 0.0, 0.0], "r²SCAN+rVV10": [0.0, 0.0, 0.0], "optB88-vdW": [0.0, 0.0, 0.0], "RPBE": [-3.1, -3.2, -3.1], "range": [3.1, 3.2, 3.1], "range_without_RPBE": [0.0, 0.0, 0.0]}}}, "in_rev-vdW-DF2": {"apart": {"CH3OH*": "O to 1 Si", "CH3O*": "O to 1 Si", "H*": "H to 1 Si"}, "along_the_path": {"before": {"eV_against_the_top_on_the_structures_mesh": -0.27, "parting_O5–H6_Å": 1.0, "bonded": "O to 1 Si"}, "top": {"eV_against_the_top_on_the_structures_mesh": 0.0, "parting_O5–H6_Å": 1.27, "bonded": "O to 1 Si; H to 1 Rh"}, "after": {"eV_against_the_top_on_the_structures_mesh": -1.02, "parting_O5–H6_Å": 3.03, "bonded": "O to 1 Si; H to 2 Rh"}}, "at_the_top": {"bonds_to_the_slab_Å": {"O5–Si(s)": [1.81], "H6–Rh(s)": [1.9]}, "own_bonds_Å": {"C1–H2": 1.1, "C1–H3": 1.1, "C1–H4": 1.1, "C1–O5": 1.45}, "bader_charge_e": -0.36, "bader_charges_e": {"C1": 0.42, "H2": 0.04, "H3": 0.04, "H4": 0.04, "O5": -1.2, "H6": 0.31}, "work_function_eV": {"clean": 4.84, "with_it": 4.53}, "d_band_centre_of_the_bonded_atoms_when_clean_eV": -2.06, "largest_move_of_a_slab_atom_Å": 0.12, "wavenumbers_cm-1": "1151i 84 99 122 204 276 451 808 944 1125 1136 1277 1409 1424 1435 2928 3009 3047", "structure_Å": "C1 0.00 0.00 2.53; H2 0.88 -0.47 2.06; H3 0.24 0.36 3.53; H4 -0.82 -0.73 2.56; O5 -0.42 1.14 1.74; H6 0.48 1.67 1.02; Si(s) -1.21 0.98 0.12; Rh(s) 0.73 2.20 -0.79"}}, "notes": ["No barrier was sought between the gas and its adsorbed state."], "run_times": ["a search for a fragment's poses with the learned potential PET-MAD (102 atoms): 240 s on 16 vCPUs (AMD EPYC).", "a search for a step's saddles with the learned potential PET-MAD (102 atoms): 1,066 s on 16 vCPUs (AMD EPYC).", "rev-vdW-DF2 search for a saddle and its ends in our DFT code, with the learned potential PET-MAD choosing the steps, 2 runs (102 atoms): 602 to 864 s each on 16 vCPUs (AMD EPYC).", "rev-vdW-DF2 relaxation of a slab in our DFT code (96 atoms): 34 s on 16 vCPUs (AMD EPYC).", "rev-vdW-DF2 single point on a slab in our DFT code, with a search for lower electronic states, 3 runs (96 to 102 atoms): 30 to 351 s each on 16 vCPUs (AMD EPYC).", "r²SCAN+rVV10 single point on a slab in our DFT code, with a search for lower electronic states, 2 runs (96 to 102 atoms): 138 to 154 s each on 16 vCPUs (AMD EPYC).", "optB88-vdW single point on a slab in our DFT code, with a search for lower electronic states, 2 runs (96 to 102 atoms): 26 to 40 s each on 16 vCPUs (AMD EPYC).", "RPBE single point on a slab in our DFT code, with a search for lower electronic states, 2 runs (96 to 102 atoms): 19 to 46 s each on 16 vCPUs (AMD EPYC, Intel Xeon).", "searches for saddles and their ends with a learned potential, and not DFT (102 atoms): 27 s on one shared H100.", "rev-vdW-DF2 force constants of an adsorbate by finite differences in our DFT code (102 atoms): 1,238 s on 16 vCPUs (AMD EPYC)."]}